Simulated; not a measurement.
{"formula": "Li3Rh3GeO8", "space_group": "R-3m", "property": "spin–orbit splittings at the band edges", "method": {"name": "r²SCAN with spin–orbit coupling", "program": "dft", "known_error": "In our tests on 11 semiconductors with no atom heavier than tellurium, r²SCAN's split-off energies were typically 5% under the measured ones (in Carrier and Wei, arXiv:cond-mat/0403409), while its gaps are usually too narrow, and its spin splittings have had only one test against measurement (Sakano et al., arXiv:1205.3005)."}, "notes": ["The bands, and so the gap, were made self-consistent with spin–orbit coupling, with no atom moved.", "The crystal has an inversion, which with time reversal keeps every level twofold, so no band's spins are split.", "Coordinates of k are in the reciprocal axes of the conventional cell.", "The remaining notes are on the crystal's structure and ground state.", "In our tests on compounds of Rh, Ir, Pd, Pt or Au with oxygen or a halogen, the gap in r²SCAN was typically 30 to 50% narrower than HSE06's, which may itself be too wide."], "values": {"r²SCAN_gap_without_the_coupling_eV": 1.75, "r²SCAN_gap_with_the_coupling_eV": 1.75, "valence_top_at": "zone-boundary point k = (0, 0.5, 1)", "conduction_bottom_at": "zone-boundary point k = (0, 0.5, 1)", "valence_spin_splitting_meV": 0, "valence_spin_splitting_coefficient_α_eV_Å": 0, "conduction_spin_splitting_meV": 0, "conduction_spin_splitting_coefficient_α_eV_Å": 0}, "structure": {"cell": {"a": 5.975, "c": 14.434}, "sites": [["Li", "9d", 0.5, 0, 0.5], ["Rh", "9e", 0.5, 0, 0], ["Ge", "3a", 0, 0, 0], ["O", "6c", 0, 0, 0.2571], ["O", "18h", 0.1546, 0.8454, 0.0718]], "relaxed_in": "r²SCAN", "starting_structure": "a calculated one from the Alexandria database"}, "ground_state": {"method": "r²SCAN", "program": "dft", "energy_above_hull_meV_per_atom": 26, "magnetic_order": "none"}, "notes_on_the_results": {"notes": ["Without the coupling, neither edge is a threefold level that lies clear of the other bands, so no split-off energy is given."]}, "run_times": {"this_property": ["r²SCAN+SOC single point with band energies (15 atoms, 4×4×4 k-mesh, with a search for the band edges over many further k-points): 9 s on 16 vCPUs (Intel Xeon)."]}}